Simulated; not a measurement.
{"formula": "Sr2IrTaO6", "space_group": "Fm-3m", "property": "orbital make-up of the electronic states", "method": {"name": "r²SCAN, with Löwdin's projections of the states", "program": "our DFT code", "known_error": "In our tests on 61 crystals, our DFT code and VASP agreed within 0.05 eV on a centre and 1 point on a share nine times in ten, but another choice of orbitals often changes a share by 10 to 60% of itself, and typically moves a centre by 0.1 eV, or by 0.3 for an early metal's d and 0.7 for a metal's p."}, "notes": ["Our DFT code projects the states on free atoms' orbitals, made orthogonal by Löwdin's method, and our own script averages over energy, so counts and shares are approximate.", "A shell's centre is the mean energy of the middle 80% of its filled states, over all its element's atoms, and its marks are the means around their 10% and 90% points. Its count includes its share of the bonds, so a formally empty shell has one too.", "What a shell has below the lowest energy that is counted, as in the 2s bands of N, O and F, is left out, so its count can be short.", "Energies are from the valence-band top, and states are counted down to −12 eV. A shell may have gaps between its marks, so its centre is a mean and needn't be a level. Weight in a distant band can pull a mark far out, and the centre too.", "The shares of the highest filled and the lowest empty state are means over any states that are degenerate with them. Those within 0.3 eV can differ, since a flatter band nearby can outweigh that state.", "The rest of the states lies in shells that aren't named, such as most elements' outer s, or in no orbital, as between the atoms. Most metals' empty p shells aren't projected on, so their neighbours' counts and shares take in part of that weight.", "The empty d shell of Sr is projected on for the shares, and not for the counts.", "The d shell of Sr is wide enough to take in part of the neighbours' states, so its weight in the filled states can be too high.", "These states are calculated without spin–orbit coupling, which would split Ir 5d and Ta 5d.", "The remaining notes are on the crystal's structure and ground state.", "In our tests on compounds of Rh, Ir, Pd, Pt or Au with oxygen or a halogen, the gap in r²SCAN was typically 30 to 50% narrower than HSE06's, which may itself be too wide.", "With spin–orbit coupling a gap in r²SCAN is usually too narrow, so it needn't be nearer the real one than the gap without."], "structure": {"cell": {"a": 7.981}, "sites": [["Sr", "8c", 0.25, 0.25, 0.25], ["Ir", "4a", 0, 0, 0], ["Ta", "4b", 0.5, 0.5, 0.5], ["O", "24e", 0.2537, 0, 0]], "relaxed_in": "r²SCAN", "starting_structure": "a calculated one from the Alexandria database"}, "values": {"filled_shells": {"Ir 5d": {"electrons_per_atom": 7.0, "centre_eV": -3.03, "lower_mark_eV": -7.2, "upper_mark_eV": -0.3}, "Ta 5d": {"electrons_per_atom": 2.5, "centre_eV": -5.95, "lower_mark_eV": -7.7, "upper_mark_eV": -2.4}, "O 2p": {"electrons_per_atom": 5.1, "centre_eV": -4.77, "lower_mark_eV": -7.2, "upper_mark_eV": -2.4}}, "shares_within_0.3_eV_of_the_valence_band_top_percent": {"Ir 5d": 61, "O 2p": 37, "Sr 4d": 1, "the rest": 1}, "shares_within_0.3_eV_of_the_conduction_band_bottom_percent": {"Ir 5d": 58, "Ta 5d": 16, "O 2p": 11, "the rest": 15}, "shares_of_the_highest_filled_state_percent": {"Ir 5d": 60, "O 2p": 39, "Sr 4d": 1, "the rest": 1}, "shares_of_the_lowest_empty_state_percent": {"Ir 5d": 59, "Ta 5d": 18, "O 2p": 7, "Sr 4d": 1, "the rest": 15}}, "ground_state": {"method": "r²SCAN", "program": "our DFT code", "energy_above_hull_meV_per_atom": 21, "magnetic_order": "none"}, "run_times": {"this_property": ["Our DFT code, r²SCAN single point with density of states, 2 runs (10 atoms, 6×6×6 k-mesh, 12×12×12 k-mesh for the density of states): 6 s each on 16 vCPUs (AMD EPYC).", "Of these, the runs added for the analysis of the shells (methods run: r²SCAN) used 96 vCPU-seconds.", "Of these, the runs added for the analysis of the band edges (methods run: r²SCAN) used 96 vCPU-seconds.", "A calculation may also rest on runs that weren't added for it."]}}